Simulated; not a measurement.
{"formula": "Ag4Al5", "space_group": "Cm", "property": "Bader charges", "method": {"name": "r²SCAN, with Bader's analysis of the density", "program": "our DFT code", "known_error": "In our tests on over 100 crystals, our DFT code's and VASP's mean charges of an element differed by 0.01 e in the median, and by about 0.3 e at most, in perchlorates, where our DFT code's match a calculation with all the electrons."}, "notes": ["Sites are numbered by element in the order of the structure's list, and are given only where an element's atoms differ by 0.05 e or more.", "A Bader charge is not an oxidation state: in a salt it's usually smaller, and in an alloy it also counts how the atoms share the space.", "Our own script averages the atoms' charges, and gives any maximum of the density on a bond between two like atoms of a non-metal or metalloid to those atoms.", "Electrons between the atoms, as in an electride, count as an atom's unless the density has a maximum there."], "structure": {"cell": {"a": 9.449, "b": 3.949, "c": 8.311, "beta": 107.49}, "sites": [["Ag", "2a", 0, 0, 0], ["Ag", "2a", 0.0015, 0, 0.3495], ["Ag", "2a", 0.3299, 0, 0.1217], ["Ag", "2a", 0.668, 0, 0.8787], ["Al", "2a", 0.0023, 0, 0.6709], ["Al", "2a", 0.3289, 0, 0.4495], ["Al", "2a", 0.3413, 0, 0.7842], ["Al", "2a", 0.6591, 0, 0.2188], ["Al", "2a", 0.6701, 0, 0.5574]], "relaxed_in": "r²SCAN", "starting_structure": "a calculated one from the Alexandria database"}, "values": {"mean_charges_e": {"Ag": -0.71, "Al": 0.57}, "charges_of_unlike_sites_e": {"Ag1": -0.59, "Ag2": -0.93, "Ag3": -0.5, "Ag4": -0.83, "Al1": 0.64, "Al2": 0.38, "Al3": 0.59, "Al4": 0.77, "Al5": 0.46}, "mean_basin_volumes_Å3": {"Ag": 19.9, "Al": 13.6}}, "ground_state": {"method": "r²SCAN", "program": "our DFT code", "energy_above_hull_meV_per_atom": 37, "magnetic_order": "none"}, "run_times": {"this_property": ["Our DFT code, r²SCAN single point with Bader charges (9 atoms, 675 k-points): 13 s on 16 vCPUs (AMD EPYC)."]}}